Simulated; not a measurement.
{"formula": "Y2MgIn3", "space_group": "Fmmm", "property": "relaxed structure and formation energy", "method": {"name": "r²SCAN", "program": "dft", "known_error": "On alloys and other crystals with few anions or none in our tests, it missed measured formation enthalpies by 0.05 eV per atom and volumes by 1.5% on average. Its competing phases and elements may have used any of our builds. Put on one zero, their energies agreed within 0.13 meV per atom in nine of ten, but about one magnetic run in fifty ended in another state."}, "notes": ["A learned potential took the relaxation's first steps, and DFT finished it. No distortion of lower symmetry was looked for, except any that an order of spins or orbitals brings, so the crystal may be unstable against one.", "The hull is built from a list of measured and predicted phases of these elements, in the same method. Most of those were relaxed by a learned potential and then loosely by DFT, which in a few left the potential's cell as it was.", "In our tests the cohesive energies of 22 transition metals missed by 0.4 eV per atom on average, and a compound carries its elements' errors in proportion.", "The states at the Fermi level are averaged over about 0.1 eV.", "A label such as Y1 counts that element's sites, in the structure's order.", "The formation energy is relative to hcp Y (ferromagnetic in r²SCAN, unlike the real metal; the moments lower that metal by about 40 meV per Y atom), hcp Mg and tetragonal In.", "Our list of phases has no other structure of this formula, so none was compared."], "structure": {"cell": {"a": 7.17, "b": 9.848, "c": 17.036}, "sites": [["Y", "8f", 0.25, 0.25, 0.25], ["Y", "8g", 0.2479, 0, 0], ["Mg", "8i", 0, 0, 0.3326], ["In", "8i", 0, 0, 0.1681], ["In", "16m", 0, 0.2475, 0.4158]], "relaxed_in": "r²SCAN", "before_relaxation": {"source": "a calculated one from the Alexandria database", "space_group": "Fmmm", "cell": {"a": 7.088, "b": 9.952, "c": 17.22}, "sites": [["Y", "8f", 0.25, 0.25, 0.25], ["Y", "8g", 0.248, 0, 0], ["Mg", "8i", 0, 0, 0.3326], ["In", "8i", 0, 0, 0.1686], ["In", "16m", 0, 0.2472, 0.4156]]}}, "values": {"formation_energy_eV_per_atom": -0.53, "energy_above_hull_meV_per_atom": 35, "cohesive_energy_eV_per_atom": 3.39, "band_gap_eV": 0.0, "states_at_fermi_level_per_eV_per_atom": 0.49, "unenhanced_sommerfeld_coefficient_mJ_per_K2_per_mol_of_atoms": 1.15, "density_g_per_cm3": 6.04, "volume_Å3_per_atom": 25.06, "magnetic_order": "none", "dimensions_of_bonding": 3, "is_polar": false, "nearest_neighbours_Å": {"Mg–In": 2.8, "Y–In": 3.34}, "neighbours": {"Y1": "8 In (4 at 3.34 and 4 at 3.35 Å), 4 Mg at 3.35 Å and 2 Y at 3.59 Å", "Y2": "10 In (4 at 3.36, 2 at 3.37 and 4 at 3.38 Å), 2 Mg at 3.38 Å and 2 Y at 3.56 and 3.62 Å", "Mg": "5 In (1 at 2.80, 2 at 2.82 and 2 at 3.59 Å) and 6 Y (4 at 3.35 and 2 at 3.38 Å)", "In1": "3 Mg (1 at 2.80 and 2 at 3.59 Å), 2 In at 2.87 Å and 6 Y (4 at 3.35 and 2 at 3.37 Å)", "In2": "1 Mg at 2.82 Å, 4 In (2 at 2.87 and 2 at 3.59 Å) and 6 Y (2 at 3.34, 2 at 3.36 and 2 at 3.38 Å)"}, "lowest_mixture_of_other_formulas": [{"formula": "Y3In5", "space_group": "Pnma", "share_of_atoms": 0.444, "formation_energy_eV_per_atom": -0.621, "structure_is_from": "the Materials Project"}, {"formula": "YMgIn", "space_group": "P-62m", "share_of_atoms": 0.333, "formation_energy_eV_per_atom": -0.524, "structure_is_from": "the Materials Project"}, {"formula": "YMgIn2", "space_group": "P4/mmm", "share_of_atoms": 0.222, "formation_energy_eV_per_atom": -0.517, "structure_is_from": "Alexandria"}], "energy_above_that_mixture_meV_per_atom": 35}, "notes_on_the_results": {"notes": ["The relaxed crystal is itself among the listed phases, one from Alexandria.", "No lower state came from starting with parallel or opposed spins."]}, "run_times": {"relaxation_and_ground_state": ["The learned potential PET-MAD, first guess at the structure, which DFT may not use (12 atoms): 8 s on 4 vCPUs (AMD EPYC).", "r²SCAN single point, 8 runs (12 atoms): from 5 s (100 k-points, light settings) to 21 s (100 k-points, spin-polarised, light settings) on 4 vCPUs (AMD EPYC), summing to 1.7 min.", "r²SCAN single point, 5 runs: from 10 s (12 atoms, 300 k-points) to 19 s (24 atoms, 60 k-points, spin-polarised, light settings) on 16 vCPUs (AMD EPYC), summing to 76 s.", "r²SCAN relaxation, 2 runs (12 atoms): 12 s (144 k-points, 5 steps) and 17 s (300 k-points, 4 steps) on 16 vCPUs (AMD EPYC).", "r²SCAN single point with band energies (12 atoms, 189 k-points, bands at 137 k-points): 23 s on 16 vCPUs (Intel Xeon).", "Together these used 41 vCPU-minutes."]}}